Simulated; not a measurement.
{"formula": "Bi2FeGaO6", "space_group": "Cm", "property": "relaxed structure and formation energy", "method": {"name": "r²SCAN+U (U = 2.5 eV on Fe)", "program": "dft", "known_error": "On oxides and halides with a U in our tests, it missed measured formation enthalpies by 0.03 eV per atom and volumes by 1% on average. Its competing phases and elements may have used any of our builds. Put on one zero, their energies agreed within 0.13 meV per atom in nine of ten, but about one magnetic run in fifty ended in another state."}, "notes": ["A learned potential took the relaxation's first steps, and DFT finished it. No distortion of lower symmetry was looked for, except any that an order of spins or orbitals brings, so the crystal may be unstable against one.", "The values with spin–orbit coupling rest on a further run, with no atom moved and the spins started along c. All the others leave it out. In our tests on four compounds of Pb, formation energies lay 0.12 eV per atom below measured enthalpies on average without the coupling, and 0.03 below with it.", "The hull is built from a list of measured and predicted phases of these elements, in the same method. Most of those were relaxed by a learned potential and then loosely by DFT, which in a few left the potential's cell as it was.", "The energies of the metals with a U, and of O₂, F₂ and Cl₂, each have a shift that is fitted to measured formation enthalpies.", "A label such as O1 counts that element's sites, in the structure's order.", "Its gap is called direct or indirect in the zone of the magnetic cell, which is twice as large as the crystal's primitive cell and folds its bands.", "In our tests on oxides, the gap in r²SCAN with a U missed measured ones by 0.5 eV on average, and was about as often too wide as too narrow.", "With spin–orbit coupling a gap in r²SCAN+U is usually too narrow, so it needn't be nearer the real one than the gap without.", "r²SCAN+U can choose the wrong magnetic order, or give one to a crystal that really has none."], "structure": {"cell": {"a": 9.554, "b": 7.333, "c": 3.809, "beta": 93.58}, "sites": [["Bi", "4b", 0, 0.2497, 0], ["Fe", "2a", 0.285, 0, 0.4309], ["Ga", "2a", 0.7839, 0, 0.4304], ["O", "2a", 0.092, 0, 0.3791], ["O", "2a", 0.3503, 0, 0.9337], ["O", "2a", 0.5923, 0, 0.3797], ["O", "2a", 0.8481, 0, 0.93], ["O", "4b", 0.3571, 0.2542, 0.4254]], "relaxed_in": "r²SCAN+U (U = 2.5 eV on Fe)", "before_relaxation": {"source": "a calculated one from the Alexandria database", "space_group": "Cm", "cell": {"a": 9.832, "b": 7.382, "c": 3.865, "beta": 94.46}, "sites": [["Bi", "4b", 0, 0.2493, 0], ["Fe", "2a", 0.2879, 0, 0.4252], ["Ga", "2a", 0.7852, 0, 0.4249], ["O", "2a", 0.0983, 0, 0.3673], ["O", "2a", 0.3535, 0, 0.931], ["O", "2a", 0.597, 0, 0.3704], ["O", "2a", 0.8503, 0, 0.9277], ["O", "4b", 0.3609, 0.2543, 0.4255]]}}, "values": {"formation_energy_eV_per_atom": -1.643, "energy_above_hull_meV_per_atom": 21, "band_gap_eV": 2.47, "gap_is_direct": true, "least_direct_gap_eV": 2.47, "density_g_per_cm3": 7.97, "volume_Å3_per_atom": 13.32, "magnetic_order": "antiferromagnetic", "kind_of_order_is_decided_in_this_method": true, "net_moment_μB_per_formula_unit": 0.0, "formation_energy_with_spin_orbit_eV_per_atom": -1.549, "band_gap_with_spin_orbit_eV": 2.2, "dimensions_of_bonding": 3, "is_polar": true, "nearest_neighbours_Å": {"Ga–O": 1.83, "Fe–O": 1.84, "Bi–O": 2.18}, "neighbours": {"Bi": "6 O at 2.18 to 2.51 Å", "Fe": "5 O at 1.84 to 2.03 Å [FeO₅ square pyramid]", "Ga": "5 O at 1.83 to 2.04 Å [GaO₅ square pyramid]", "O1": "1 Fe at 1.84 Å and 2 Bi at 2.46 Å", "O2": "2 Fe at 1.98 and 2.03 Å (144° apart) and 2 Bi at 2.33 Å", "O3": "1 Ga at 1.83 Å and 2 Bi at 2.47 Å", "O4": "2 Ga at 1.96 and 2.04 Å (144° apart) and 2 Bi at 2.34 Å", "O5": "1 Ga at 1.93 Å, 1 Fe at 1.99 Å and 2 Bi at 2.18 and 2.51 Å"}, "shortest_distances_of_other_pairs_Å": {"Bi–Fe": 3.27, "Bi–Ga": 3.28, "Bi–Bi": 3.66, "Fe–Ga": 3.67, "Fe–Fe": 3.81, "Ga–Ga": 3.81}, "lowest_mixture_of_other_formulas": [{"formula": "Bi2O3", "space_group": "P2_1/c", "share_of_atoms": 0.375, "formation_energy_eV_per_atom": -1.373, "structure_is_from": "the Materials Project"}, {"formula": "Bi2Ga4O9", "space_group": "Pbam", "share_of_atoms": 0.375, "formation_energy_eV_per_atom": -1.929, "structure_is_from": "the Materials Project"}, {"formula": "Fe2O3", "space_group": "R-3c", "share_of_atoms": 0.25, "formation_energy_eV_per_atom": -1.703, "structure_is_from": "the Materials Project"}], "energy_above_that_mixture_meV_per_atom": 21}, "notes_on_the_results": {"notes": ["Through its 6 O, Bi shares edges with 2 Bi, 2 Fe and 2 Ga, and corners with 2 Bi (Bi–O–Bi 108°), 1 Fe and 1 Ga. Through its 5 O, Fe shares edges with 4 Bi, and corners with 2 Bi, 2 Fe (Fe–O–Fe 144°) and 2 Ga. Through its 5 O, Ga shares edges with 4 Bi, and corners with 2 Bi, 2 Fe and 2 Ga (Ga–O–Ga 144°).", "The formation energy is relative to rhombohedral Bi, Fe's fitted energy, α-Ga and O₂'s fitted energy.", "Another structure of this formula, one from the Materials Project in space group P1, is level with the crystal, and has nearly the same volume.", "Occupations of the d shells' natural orbitals, out of 1 for each spin, with U = 2.5 eV on Fe: Fe, majority 1.00 × 2, 0.99 × 3 and minority 0.24, 0.23, 0.16, 0.14, 0.07."]}, "run_times": {"relaxation_and_ground_state": ["The learned potential PET-OMat, first guess at the structure, which DFT may not use (10 atoms): 12 s on 4 vCPUs (AMD EPYC).", "r²SCAN+U single point, 10 runs (spin-polarised): from 16 s (10 atoms, 80 k-points, light settings) to 24 s (20 atoms, 40 k-points, light settings) on 4 vCPUs (AMD EPYC), summing to 3.1 min.", "r²SCAN+U single point, 5 runs (spin-polarised): from 9 s (20 atoms, 40 k-points, light settings) to 21 s (20 atoms, 144 k-points) on 16 vCPUs (AMD EPYC), summing to 76 s.", "r²SCAN+U relaxation, 2 runs (spin-polarised): 14 s (10 atoms, 75 k-points, 6 steps) and 26 s (20 atoms, 45 k-points, 7 steps) on 16 vCPUs (AMD EPYC).", "r²SCAN+U single point (10 atoms, 80 k-points, light settings): 13 s on 4 vCPUs (AMD EPYC).", "r²SCAN+U single point with band energies, 2 runs (20 atoms, 144 k-points, spin-polarised): 21 s (bands at 5 k-points) and 48 s (bands at 77 k-points) on 16 vCPUs (AMD EPYC).", "r²SCAN+U single point with band energies (20 atoms, 24 k-points, bands at 11 k-points, spin-polarised): 31 s on 4 vCPUs (AMD EPYC).", "r²SCAN+U+SOC single point with band energies, 2 runs (20 atoms, 24 k-points): 61 s (bands at 11 k-points) and 6.3 min (with a search for the band edges over many further k-points) on 16 vCPUs (AMD EPYC).", "Together these used 3.0 vCPU-hours."]}}